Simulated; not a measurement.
{"reaction": "TiCl2(OH)2 → TiCl2(OH) + OH", "what": "Loss of OH from dichlorodihydroxotitanium as a radical, in the gas", "ligands": {"OH": "hydroxo"}, "about": "Each species is calculated as one uncharged molecule in vacuum, in its lowest form found, whatever its form in a real solid, liquid or vapour. Molecules are chosen to fill series, and some have never been made.", "series": ["Loss of OH from MCl2(OH)2 as a radical, in the gas", "Loss of X from TiCl2X2 as a radical, in the gas", "Loss of OH from Ti(OH)2Z2 as a radical, in the gas", "Loss of OH from Ti(OH)ₙCl₄₋ₙ as a radical, in the gas"], "method": {"program": "The DFT code, in Gaussian basis sets, with all electrons and scalar relativity (X2C).", "structures": "Shapes, conformers and spins were searched with the learned potential OrbMol-v2. The lowest few of each spin were then relaxed in PBE0-D3(BJ), which also gave the harmonic vibrations. That used x2c-TZVPPall on C and H, and the energies' basis on other atoms.", "energies": "Single points on those structures, each with a search for lower electronic states, in x2c-TZVPPall (quadruple zeta from K on) with added diffuse functions, and with no counterpoise correction. Open shells are unrestricted, and so is a singlet where that lowers it. Each species has the spin that is lowest in ωB97M-V, which is the main method. ωB97M(2) is a double hybrid. Its second-order term can fail badly for a partly filled d shell, above all in the first row.", "CCSD(T)": "On restricted Hartree–Fock orbitals, in x2c-TZVPPall, plus MP2's change on going to x2c-QZVPPall with added diffuse functions. Hf to Hg instead have cc-pwCVTZ-PP and cc-pwCVQZ-PP, with core potentials. The valence is correlated, with any shells just under it, and the rest is frozen. It isn't extrapolated to a complete basis.", "thermal_terms": "An ideal gas at 1 bar, of rigid rotors with PBE0-D3(BJ)'s unscaled harmonic vibrations. The entropy of modes under about 100 cm⁻¹ is damped by Grimme's formula. Only one conformer counts, so entropies and free energies of floppy molecules are rough. All the methods share these terms, and the spin–orbit shift.", "charges_and_bond_orders": "Intrinsic charges and spin populations come from the DFT code's own form of intrinsic atomic orbitals, and bond orders are Wiberg–Mayer indices in similar orbitals.", "spin_orbit_coupling": "Only degenerate radicals' first-order lowering is counted, from their PBE0 orbitals, or for a free atom from the DFT code's built-in PBE atom."}, "check_against_measurements": "This reaction counts as unchecked, as the check had too few cases like it. On 30 measured transition metals' bond enthalpies (nearly all to F, Cl or methyl, and none of them to Zr or Hf), ωB97M-V is off by a mean of 18 kJ/mol (4.8%), and passes the marks that were set beforehand.", "check_of_the_search": "Of 139 random reactions that were searched again, with 2.5 times the effort and other random starts, 0 of 263 species and 2 of 32 saddles came out over 4 kJ/mol lower. The largest fall in a barrier was 41 kJ/mol (13%). The reaction enthalpies moved by a mean of 0.1 kJ/mol (0.04%). That leaves out 1 whose repeat hadn't ended.", "products_less_reactants": {"enthalpy_at_298_K_kJ_per_mol": {"ωB97M-V": 409.8, "PBE0-D3(BJ)": 415.6, "r²SCAN-D4": 447.1, "ωB97M(2)": 429.7, "CCSD(T)": 430.4}, "agreement": "The 5 values agree on its sign. They span 37 kJ/mol, or 9% of ωB97M-V's.", "its_parts_kJ_per_mol": {"ωB97M-V electronic energy": 418.8, "spin–orbit shift": -0.8, "PBE0-D3(BJ) zero-point energy": -13.0, "heating to 298 K": 4.8}, "PBE0-D3(BJ)_entropy_at_298_K_J_per_mol_K": 156, "ωB97M-V_Gibbs_energy_at_1_bar_kJ_per_mol": {"298 K": 363, "500 K": 333, "700 K": 304}, "D3(BJ)_dispersion's_part_of_PBE0's_value_kJ_per_mol": 5.4}, "the_broken_bond_in_PBE0-D3(BJ)": {"ligand": "OH", "distances_Å": {"Ti–O": 1.769}, "bond_order": 1.1, "relaxed_force_constant_N_per_m": 395, "ligand's_intrinsic_charge_e": -0.31, "ligand's_Bader_charge_e": -0.53, "electronic_energy_to_part_the_unrelaxed_fragments_kJ_per_mol": 455, "their_relaxation_afterwards_kJ_per_mol": {"the rest": -30, "the ligand": 0}}, "ceilings_on_the_rate": {"method": "A rough ceiling, as no path was searched: the equilibrium constant, times the rate at which the two products would rejoin if every collision of hard spheres 5 Å across did so, and at most kT/h. A barrier to rejoining, a change of spin or the need to line up makes the real rate lower, perhaps by powers of ten. It's the forward rate alone, in the high-pressure limit, so a small molecule at a reactor's pressure can be far slower, and a surface far faster. The rates aren't checked against measurements, and an error of 10 kJ/mol changes one 8-fold at 300 °C. The methods share their entropies, whose error can be tenfold too, and isn't in the spread.", "200 °C": {"log10_of_the_rate_per_s": {"ωB97M-V": -27.2, "PBE0-D3(BJ)": -27.9, "r²SCAN-D4": -31.3, "ωB97M(2)": -29.4, "CCSD(T)": -29.5}, "spread_across_methods_in_powers_of_ten": 4.1, "in_ωB97M-V": {"set_by": "the products' parting", "ΔH_kJ_per_mol": 409, "log10_of_the_prefactor_of_exp(−ΔH/RT)_per_s": 17.9}}, "300 °C": {"log10_of_the_rate_per_s": {"ωB97M-V": -19.4, "PBE0-D3(BJ)": -19.9, "r²SCAN-D4": -22.8, "ωB97M(2)": -21.2, "CCSD(T)": -21.3}, "spread_across_methods_in_powers_of_ten": 3.4, "in_ωB97M-V": {"set_by": "the products' parting", "ΔH_kJ_per_mol": 408, "log10_of_the_prefactor_of_exp(−ΔH/RT)_per_s": 17.8}}, "400 °C": {"log10_of_the_rate_per_s": {"ωB97M-V": -13.9, "PBE0-D3(BJ)": -14.4, "r²SCAN-D4": -16.8, "ωB97M(2)": -15.5, "CCSD(T)": -15.5}, "spread_across_methods_in_powers_of_ten": 2.9, "in_ωB97M-V": {"set_by": "the products' parting", "ΔH_kJ_per_mol": 408, "log10_of_the_prefactor_of_exp(−ΔH/RT)_per_s": 17.7}}}, "species": [{"species": "TiCl2(OH)2", "name": "dichlorodihydroxotitanium", "formula": "H2Cl2O2Ti", "spin": "singlet", "starts_relaxed": {"by the learned potential": 32, "by DFT, until clearly higher": 4}, "in_PBE0-D3(BJ)": {"bonds_to_the_centre": [{"ligand": "Cl", "count": 2, "distances_Å": {"Ti–Cl": 2.2}, "bond_order": 0.96, "relaxed_force_constant_N_per_m": 239, "ligand's_intrinsic_charge_e": -0.39}, {"ligand": "OH", "count": 2, "distances_Å": {"Ti–O": 1.769}, "bond_order": 1.1, "relaxed_force_constant_N_per_m": 395, "ligand's_intrinsic_charge_e": -0.31}], "angles_degrees": {"Cl–Ti–Cl": [109], "Cl–Ti–O": [109, 110], "O–Ti–O": [109]}, "centre's_charge_e": {"intrinsic": 1.4, "Bader": 2.23}, "dipole_moment_D": 3.15, "highest_filled_level_eV": -8.98, "orbital_gap_eV": 6.27, "zero_point_energy_kJ_per_mol": 73.9, "entropy_at_298_K_J_per_mol_K": 380, "strongest_harmonic_infrared_bands_[cm⁻¹,km/mol]": [[492, 204], [790, 173], [820, 196], [3928, 287], [3944, 269]], "atoms_Å": "Ti 0.000 0.000 0.000; Cl -2.046 -0.037 -0.807; Cl 0.100 1.462 1.641; O 0.455 -1.607 0.584; H 1.155 -2.215 0.341; O 1.115 0.483 -1.274; H 1.272 1.221 -1.862"}}, {"species": "TiCl2(OH)", "name": "dichloro(hydroxo)titanium", "formula": "HCl2OTi", "spin": "doublet", "⟨S²⟩_in_ωB97M-V": 0.752, "starts_relaxed": {"by the learned potential": 24, "by DFT, until clearly higher": 5}, "in_PBE0-D3(BJ)": {"bonds_to_the_centre": [{"ligand": "Cl", "count": 2, "distances_Å": {"Ti–Cl": 2.213}, "bond_order": 0.92, "relaxed_force_constant_N_per_m": 228, "ligand's_intrinsic_charge_e": -0.45}, {"ligand": "OH", "count": 1, "distances_Å": {"Ti–O": 1.759}, "bond_order": 1.1, "relaxed_force_constant_N_per_m": 471, "ligand's_intrinsic_charge_e": -0.35}], "angles_degrees": {"Cl–Ti–Cl": [121], "Cl–Ti–O": [120]}, "centre's_charge_e": {"intrinsic": 1.25, "Bader": 1.88}, "centre's_intrinsic_spin_population": 1.07, "dipole_moment_D": 2.96, "highest_filled_level_eV": -7.05, "orbital_gap_eV": 4.49, "zero_point_energy_kJ_per_mol": 38.4, "entropy_at_298_K_J_per_mol_K": 352, "strongest_harmonic_infrared_bands_[cm⁻¹,km/mol]": [[313, 136], [390, 26], [490, 172], [815, 234], [3991, 341]], "atoms_Å": "Ti 0.000 0.000 0.000; Cl -0.557 0.900 -1.943; Cl 2.044 -0.778 0.334; O -1.192 -0.098 1.289; H -1.837 -0.151 1.988"}}, {"species": "OH", "name": "hydroxyl radical", "formula": "HO", "smiles": "[OH]", "spin": "doublet", "⟨S²⟩_in_ωB97M-V": 0.753}], "run_times": ["search over shapes, conformers and spins, with the learned potential OrbMol-v2, 3 runs (2 to 7 atoms): 14 to 60 s each on 4 vCPUs (AMD EPYC, Intel Xeon).", "PBE0-D3(BJ) relaxations and vibrations, in the DFT code, 3 runs (2 to 7 atoms): 5 to 825 s each on 4 vCPUs (AMD EPYC).", "single points in four functionals, with PBE0's charges and bond orders, in the DFT code, 3 runs (2 to 7 atoms): 8 to 120 s each on 4 vCPUs (AMD EPYC).", "CCSD(T) in a triple-zeta basis, and MP2 in a quadruple-zeta one, in the DFT code, 2 runs (5 to 7 atoms): 43 to 165 s each on 8 vCPUs (AMD EPYC).", "CCSD(T) in a triple-zeta basis, and MP2 in a quadruple-zeta one, in the DFT code (2 atoms): 3 s on 4 vCPUs (AMD EPYC).", "PBE0-D3(BJ) single points of the two unrelaxed fragments, in the DFT code (5 atoms): 14 s on 4 vCPUs (AMD EPYC)."]}